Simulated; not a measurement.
{"formula": "Sn(PO4)F", "space_group": "Pnma", "property": "electric field gradients and quadrupole couplings", "method": {"name": "r²SCAN", "program": "dft", "known_error": "In our tests on 74 crystals, 83 quadrupole couplings of various elements lay typically 10% from the measured ones, and within 25% four times in five, though small ones can be far off."}, "notes": ["The gradients are for atoms at rest. Vzz is the tensor's principal value of largest size. A coupling is the size of eQVzz/h, for the isotope's tabulated quadrupole moment Q (Stone, IAEA, INDC(NDS)-0833, 2021). A site's number counts its element's sites in the structure's order.", "Spin–orbit coupling is left out, which can move the gradients at and beside Sn. In our tests it moved some heavy elements' by next to nothing, and Bi's in Bi₂Se₃ by over half.", "The remaining notes are on the crystal's structure and ground state.", "The gap in r²SCAN is typically 20 to 30% too narrow, by our tests."], "caution": "Some of these results are doubtful; see the notes after them.", "structure": {"cell": {"a": 7.731, "b": 6.4, "c": 7.254}, "sites": [["Sn", "4c", 0.1264, 0.25, 0.248], ["P", "4c", 0.3732, 0.25, 0.6285], ["O", "4c", 0.0399, 0.25, 0.9872], ["O", "4c", 0.2111, 0.25, 0.5077], ["O", "8d", 0.1284, 0.5607, 0.2575], ["F", "4c", 0.3775, 0.25, 0.1536]], "relaxed_in": "r²SCAN", "starting_structure": "a calculated one from the Materials Project"}, "values": {"sites": {"Sn": {"Vzz_1e21_V_per_m2": 18.2, "asymmetry": 0.19}, "P": {"Vzz_1e21_V_per_m2": 0.82, "asymmetry": 1.0}, "O1": {"Vzz_1e21_V_per_m2": 12.2, "asymmetry": 0.25, "Vzz_axis": "at 15° to its shortest bond (to P)", "isotope": "17O", "quadrupole_coupling_size_MHz": 7.53, "highest_NQR_line_MHz": 2.23}, "O2": {"Vzz_1e21_V_per_m2": 12.5, "asymmetry": 0.27, "Vzz_axis": "at 14° to its shortest bond (to P)", "isotope": "17O", "quadrupole_coupling_size_MHz": 7.71, "highest_NQR_line_MHz": 2.28}, "O3": {"Vzz_1e21_V_per_m2": 12.2, "asymmetry": 0.26, "Vzz_axis": "at 16° to its shortest bond (to P)", "isotope": "17O", "quadrupole_coupling_size_MHz": 7.58, "highest_NQR_line_MHz": 2.24}, "F": {"Vzz_1e21_V_per_m2": 14.0, "asymmetry": 0.25}}}, "ground_state": {"method": "r²SCAN", "program": "dft", "energy_above_hull_meV_per_atom": 0, "magnetic_order": "none"}, "notes_on_the_results": {"notes": ["By Löwdin's projections, O1's p orbital along the axis of Vzz holds 1.51 electrons, and the two across it 1.81 each on average; O2's p orbital along the axis of Vzz holds 1.51 electrons, and the two across it 1.81 each on average; O3's p orbital along the axis of Vzz holds 1.50 electrons, and the two across it 1.81 each on average. These counts move charge from anions to cations, so they compare only between sites with like neighbours, and to about 0.03 electron. In our tests such counts followed large changes of a gradient, but not always those of about 10%.", "Where the asymmetry is near 1, Vzz's sign and axis say little."]}, "run_times": {"this_property": ["r²SCAN single point with electric field gradients (28 atoms, 120 k-points): 9 s on 16 vCPUs (AMD EPYC).", "r²SCAN single point (28 atoms, 120 k-points): 13 s on 16 vCPUs (AMD EPYC).", "Together these used 5.9 vCPU-minutes."]}}